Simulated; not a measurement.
{"formula": "Y2WO6", "space_group": "P2/c", "property": "surface energy and band edges", "of": {"face": "(0 0 1)", "termination": "half a plane of Y, with 2 O at 0.24 Å beneath it as cut"}, "method": {"name": "r²SCAN on a slab", "program": "dft", "known_error": "In our r²SCAN tests on ten faces, ionisation energies were 0.8 eV too low on average and up to 1.7 (MgO and ZnO), and seven faces' affinities 0.4 eV off on average and up to 1.2; the surface energy is untested."}, "notes": ["The band edges are the crystal's own, and leave out the face's states in the gap.", "The cut leaves half of one plane on each side, and a face that ends in a whole plane can have very different values.", "The cut breaks 24.6 Y–O (2.26 to 2.54 Å) and 4.9 W–O (2.07 Å) bonds per nm², for the two new faces together.", "The slab is bare and stoichiometric. A learned potential (PET-OMat) chose its cut and starting positions, from which r²SCAN relaxed it, with its middle held. A reconstruction may have been missed.", "The values leave out spin–orbit coupling.", "The remaining notes are on the crystal's structure and ground state.", "In a wide-gap oxide of Ti, V, Nb, Ta, Mo or W, the gap in r²SCAN is typically 0 to 15% below the measured edge of absorption, by our tests."], "caution": "Some of these results are doubtful; see the notes after them.", "structure": {"cell": {"a": 7.621, "b": 5.339, "c": 11.363, "beta": 104.46}, "sites": [["Y", "2e", 0, 0.182, 0.25], ["Y", "2f", 0.5, 0.2374, 0.25], ["Y", "4g", 0.2984, 0.3113, 0.9222], ["W", "4g", 0.221, 0.2469, 0.613], ["O", "4g", 0.0095, 0.1419, 0.8883], ["O", "4g", 0.1346, 0.348, 0.4525], ["O", "4g", 0.2103, 0.4872, 0.2281], ["O", "4g", 0.2848, 0.037, 0.7711], ["O", "4g", 0.3516, 0.0208, 0.0702], ["O", "4g", 0.4369, 0.4627, 0.6036]], "relaxed_in": "r²SCAN", "starting_structure": "a calculated one from the Materials Project", "slab": {"atoms": 144, "thickness_A": 22.0, "surface_cell": {"a": 7.62, "b": 10.68, "gamma": 90.0}}}, "values": {"surface_energy_J_per_m2": 1.2, "ionisation_energy_eV": 6.38, "electron_affinity_eV": 2.62, "gap_at_face_eV": 3.39, "filled_surface_states_above_valence_top_eV": 0.38, "tensile_surface_stress_averaged_over_directions_N_per_m": 1.3, "outer_atoms_move_out_from_slab_middle_A": {"Y": -0.22}}, "ground_state": {"method": "r²SCAN", "program": "dft", "energy_above_hull_meV_per_atom": 0, "magnetic_order": "none"}, "notes_on_the_results": {"notes": ["Relaxing forms new Y–O bonds of 2.21 Å in place of severed ones.", "It moves O atoms by up to 2.7 Å, so the values are of a face that has rearranged, and may no longer end as it was cut.", "A calculation of the band edges in HSE06 failed.", "The surface stress isn't converged with thickness: a thinner slab gives 0.8 N/m."]}, "run_times": {"this_property": ["The learned potential PET-OMat, first guess at the structure, which DFT may not use (36 atoms): 9 s on 4 vCPUs (AMD EPYC).", "The learned potential PET-OMat, screening and relaxations of candidate slabs, 4 runs: from 2.6 min (at most 128 atoms, 1 face) to 9.9 min (at most 128 atoms, 14 faces) on 16 vCPUs, summing to 20 min.", "r²SCAN relaxation in a fixed cell, 8 runs (cell with vacuum): from 3.1 min (72 atoms, 6 k-points, 7 steps) to 34 min (144 atoms, 6 k-points, 10 steps) on 16 vCPUs (AMD EPYC), summing to 1.9 h.", "r²SCAN single point, 15 runs: from 10 s (36 atoms, 32 k-points) to 15 min (216 atoms, 6 k-points, cell with vacuum) on 16 vCPUs (AMD EPYC), summing to 35 min.", "r²SCAN single point with band energies, 4 runs (cell with vacuum): from 5.3 min (108 atoms, 8 k-points, bands at 22 k-points) to 32 min (216 atoms, 6 k-points, bands at 11 k-points) on 16 vCPUs (AMD EPYC), summing to 60 min.", "r²SCAN single point with band energies, 2 runs (36 atoms, bands at 1 k-point): 29 s (12 k-points) and 35 s (18 k-points) on 4 vCPUs (AMD EPYC).", "HSE06 single point with band energies (36 atoms, 12 k-points, bands at 5 k-points): 1.9 min on 16 vCPUs (AMD EPYC).", "HSE06 single point (144 atoms, 2 k-points, cell with vacuum): 76 min on 32 vCPUs (Intel Xeon).", "HSE06 single point, 2 runs (72 atoms, 6 k-points, cell with vacuum): 1.7 to 2.0 h each on 16 vCPUs (AMD EPYC).", "HSE06 single point, unfinished (72 atoms, 4 k-points, cell with vacuum): 5.0 h on 16 vCPUs (AMD EPYC).", "Together these used 241 vCPU-hours.", "These runs were for 4 cuts of its faces together."]}}